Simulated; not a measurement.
{"formula": "Rb2CuVS4", "space_group": "Fddd", "property": "vacancy", "of": {"defect": "Cu vacancy", "charge": 0}, "method": {"name": "r²SCAN+rVV10 supercell, relaxed in a fixed cell", "program": "dft", "known_error": "In 25 pure metals the vacancy's energy was 0.3 eV from the measured one on average and up to 1.1 eV off, and five vacancies other than O's in compounds with a gap were 0.2 to 1.1 eV too low; no alloy or metallic compound was checked, and of magnetic compounds only two oxides, whose O vacancies were 0.3 and 0.9 eV too high."}, "notes": ["It is in a supercell of 64 atoms that repeats every 10.8 Å.", "In the compound the chemical potential of Cu is at most its element's, and wherever it is lower, the vacancy costs less by as much.", "This functional tends to spread holes that may really be localised, with a distortion and a deep level, and no starting structure was made to localise a single one.", "Only the neutral defect was calculated, though in a crystal with a gap a charged one may cost less.", "The remaining notes are on the crystal's structure and ground state.", "r²SCAN+rVV10 puts Cu's and Ag's filled d levels too high, so such a compound's gap is typically 0.6 to 1.1 eV too narrow, and can close."], "caution": "Some of these results are doubtful; see the notes after them.", "values": {"formation_energy_with_its_atom_put_in_its_element_eV": 1.96, "the_same_with_no_atom_moved_eV": 2.1, "element_as": "fcc Cu (space group Fm-3m)", "change_of_net_moment_muB": null}, "structure": {"origin_choice": 2, "cell": {"a": 5.405, "b": 13.221, "c": 23.186}, "sites": [["Rb", "16g", 0.125, 0.125, 0.4462], ["Cu", "8a", 0.125, 0.125, 0.125], ["V", "8b", 0.125, 0.125, 0.625], ["S", "32h", 0.1073, 0.2801, 0.9286]], "relaxed_in": "r²SCAN+rVV10", "starting_structure": "a measured one from the Crystallography Open Database"}, "ground_state": {"method": "r²SCAN+rVV10", "program": "dft", "energy_above_hull_meV_per_atom": 0, "magnetic_order": "none"}, "notes_on_the_results": {"notes": ["Relaxing moves the nearest atoms: 4 S by under 0.01 Å; 2 V by 0.01 Å inwards.", "It has a moment of 0.71 μB. This cell's electrons don't divide between the spins in whole numbers, as a lone defect's would, so its moment is unsure. The crystal's gap in r²SCAN+rVV10 is 1.45 eV, and the vacancy leaves 1.0 holes in the valence band or near it. Electrons or holes crowd the band of so small a cell, and an estimate of that, 0.04 eV, has been taken off the energy.", "A learned potential (PET-OMat) gave DFT its first guess, and found no other low minimum by pushing the atoms around this vacancy."]}, "run_times": {"this_property": ["The learned potential PET-OMat, relaxations of a supercell with a vacancy (63 atoms, 1 defect position): 29 s on 16 vCPUs (AMD EPYC).", "r²SCAN+rVV10 relaxation in a fixed cell, 3 runs (6 k-points, 4 steps): from 27 s (64 atoms) to 60 s (63 atoms, spin-polarised) on 16 vCPUs (AMD EPYC), summing to 2.0 min.", "r²SCAN+rVV10 single point, 4 runs (63 atoms, spin-polarised): from 40 s (6 k-points) to 57 s (12 k-points) on 16 vCPUs (AMD EPYC), summing to 3.2 min.", "r²SCAN+rVV10 single point, 2 runs (16 atoms): 16 s (48 k-points) and 19 s (24 k-points) on 4 vCPUs (AMD EPYC).", "Together these used 94 vCPU-minutes.", "Its runs, timed or not, include those on the perfect crystal, but not any shared ones behind its element's energy."]}}